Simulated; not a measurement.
{"material": "an amorphous solid of 40.0% P₂O₅, 20.0% Al₂O₃, 35.0% Na₂O, 5.0% K₂O by moles", "nominal_atomic_percent": {"Al": 8.0, "K": 2.0, "Na": 14.0, "O": 60.0, "P": 16.0}, "how_its_cells_were_made": "The learned potential PET-MAD-S 1.6 cooled 6 melts of about 100 atoms (starting temperature 3300 to 4100 K) at 73 to 91 K/ps, with its pressure corrected to DFT's, to 45% of their starting temperature, and then to 300 K in a few ps. VASP, in r²SCAN+rVV10 without spin, then relaxed each glass's atoms and volume at 0 K. Springs kept the hot anions from pairing. So fast a quench leaves more disorder than a real glass has, and the composition may really crystallise or unmix.", "cell": "Number 2 of 6. One cell's values scatter about the glass's.", "atoms_in_the_cell": {"Al": 8, "K": 2, "Na": 14, "O": 60, "P": 16}, "structure": {"method": "A learned potential's quench, last relaxed in r²SCAN+rVV10 by our DFT code.", "cubic_cell_side_angstrom": 10.907, "positions_angstrom": {"Al": [[3.54, 10.13, 4.78], [5.0, 5.61, 6.03], [8.41, 9.89, 0.55], [7.59, 7.01, 9.31], [1.0, 8.76, 8.63], [6.01, 2.11, 0.99], [3.75, 3.59, 8.13], [0.97, 6.02, 5.23]], "K": [[2.29, 7.41, 1.75], [7.79, 4.27, 4.05]], "Na": [[1.14, 2.45, 1.35], [8.61, 0.38, 5.82], [1.32, 5.21, 10.46], [10.65, 2.39, 4.29], [9.67, 8.21, 3.08], [3.01, 2.58, 5.3], [7.37, 8.08, 6.33], [0.84, 1.59, 9.19], [3.98, 4.46, 2.95], [4.87, 10.02, 2.05], [4.4, 6.56, 9.5], [9.03, 3.41, 9.35], [9.53, 5.06, 1.57], [6.35, 2.31, 6.83]], "O": [[1.15, 10.47, 7.76], [0.44, 7.38, 9.76], [4.16, 8.56, 3.83], [10.66, 7.3, 5.08], [7.09, 1.6, 4.71], [2.14, 2.85, 7.56], [7.65, 2.41, 0.47], [2.48, 5.03, 8.4], [10.68, 8.29, 7.41], [2.38, 0.42, 5.68], [0.85, 4.74, 6.45], [4.54, 1.79, 8.28], [5.48, 7.42, 2.16], [0.7, 9.58, 5.46], [0.65, 9.36, 2.26], [5.19, 1.13, 10.68], [4.98, 0.26, 4.57], [8.52, 6.47, 7.66], [2.0, 0.3, 1.02], [5.24, 10.34, 8.87], [6.6, 8.04, 4.34], [7.34, 10.46, 10.2], [9.55, 8.93, 10.56], [1.26, 9.72, 10.14], [2.62, 8.07, 8.27], [10.49, 7.13, 1.22], [4.97, 3.51, 1.1], [7.68, 6.22, 2.04], [2.74, 3.08, 10.79], [6.53, 7.22, 10.84], [2.23, 7.07, 5.99], [0.21, 3.93, 8.77], [0.83, 4.71, 1.68], [9.02, 6.53, 10.24], [1.83, 3.31, 3.49], [4.97, 2.76, 4.08], [3.63, 9.16, 6.28], [10.08, 2.08, 0.03], [7.57, 8.73, 1.62], [0.56, 0.89, 2.96], [9.14, 9.17, 5.57], [6.75, 5.64, 6.12], [6.56, 5.67, 8.67], [4.5, 4.08, 6.63], [4.87, 6.17, 4.31], [2.71, 10.45, 3.22], [8.83, 0.4, 1.45], [9.26, 2.76, 2.34], [10.74, 4.82, 4.03], [7.96, 3.9, 7.44], [4.66, 4.07, 9.59], [3.56, 9.32, 0.33], [1.99, 5.77, 3.74], [7.37, 0.08, 7.72], [7.04, 8.6, 8.56], [5.97, 1.13, 2.45], [3.54, 5.43, 0.48], [3.07, 0.36, 9.67], [10.85, 1.03, 6.12], [4.48, 6.96, 7.06]], "P": [[10.45, 8.56, 5.93], [1.04, 0.03, 6.3], [7.5, 5.33, 7.46], [6.91, 7.33, 1.41], [5.76, 1.48, 3.99], [9.02, 1.91, 1.11], [1.33, 4.18, 7.8], [10.14, 7.49, 10.72], [4.55, 0.76, 9.37], [3.92, 4.03, 0.04], [6.87, 10.1, 8.8], [5.31, 7.58, 3.79], [3.21, 7.83, 6.87], [1.1, 4.6, 3.16], [1.36, 10.64, 2.52], [2.49, 10.25, 10.8]]}}, "density": {"method": "The volume that VASP's r²SCAN+rVV10 gave after the learned potential's quench.", "known_error": "It was 4% from the measured density (root mean square) in 45 oxide glasses and dense films.", "g_per_cm3": 2.65}, "thermal_conductivity": {"method": "Calculated by the harmonic theory of Allen and Feldman, in r²SCAN+rVV10 without spin, by our plane-wave PAW DFT code. That relaxed the cell's atoms again at its volume, to 0.003 eV/Å, and found its force constants by perturbation theory, at 500 eV and Γ. They were interpolated to 4×4×4 wavevectors, with the long-ranged forces of the Born charges. A mode's diffusivity sums its couplings to the others by the heat flux, and we gave that sum's delta function a Gaussian's standard deviation of 1.3 meV, which is four spacings of the lower half of the modes. The modes have Bose–Einstein statistics, and the structure is frozen at every temperature. Anharmonicity, the long free paths of sound waves, any electrons' heat and a film's interfaces are left out.", "known_error": "It usually reads low, and it failed its check on films. For about 55 bulk oxide glasses at room temperature, it gave a median 0.8 of the measured value, and 0.65 to 1.1 for eight in ten. About a quarter of those were measured as diffusivities, which we multiplied by our own heat capacities. For 19 oxide and nitride films the median was 0.8 too, but that range was 0.5 to 1.6, and it predicted the changes between one laboratory's films no better than assuming none. In–Zn and In–Ga–Zn oxides read 0.45 to 0.75, and no oxide of Hf or Zr could be checked. Other temperatures are nearly unchecked, and the cold values can be much lower still, as Si₃N₄'s was at 100 K.", "at_300_k_w_per_m_k": 0.666, "along_x_y_and_z_at_300_k_w_per_m_k": [0.593, 0.612, 0.792], "by_temperature_w_per_m_k": {"100 K": 0.4, "150 K": 0.513, "200 K": 0.583, "250 K": 0.631, "300 K": 0.666, "400 K": 0.714, "500 K": 0.745, "600 K": 0.766}}, "dielectric_response": {"method": "Perturbation theory in r²SCAN+rVV10 by our DFT code, on a shifted 2×2×2 mesh, with the ions' part from the harmonic modes at Γ. One soft mode can dominate that part in a cell.", "known_error": "These weren't themselves checked against measurements. In 356 oxide cells both constants were a median 2% above those of a method in VASP, whose static constant erred by about 25% against measured oxides. That one was 1.6 to 1.8 times too high for five of nine films with much La or Zr, and only 0.4 to 0.6 of the four highest measured constants, those of Nb₂O₅, SrTa₂O₆, LaLuO₃ and a bismuth borate.", "electronic_dielectric_constant": 2.29, "static_dielectric_constant": 6.23, "mean_born_charges_e": {"Al": 2.81, "K": 1.21, "Na": 1.09, "O": -1.53, "P": 3.21}}, "run_times": ["r²SCAN+rVV10 relaxation, perturbation theory with a field and Allen–Feldman sums in our DFT code (100 atoms): 579 s on 16 vCPUs (AMD EPYC)."]}